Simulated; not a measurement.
{"formula": "SnNb2O6", "space_group": "C2/c", "property": "barrier to an ion's migration", "of": {"ion": "Sn", "charge": 2, "mechanism": "vacancy", "path": "the easiest"}, "method": {"name": "r²SCAN in a supercell, on paths from nudged elastic bands in the learned potential PET-OMat", "program": "The DFT code, with UPET 0.3.1 and ASE 3.30 for the paths", "known_error": "For doubly charged ions in crystals without moments we have compared only four barriers with measurements, which plain r²SCAN missed by 0.1 to 0.3 eV, three of them too low."}, "notes": ["The barrier is the least energy, above the lowest form of one isolated vacancy, at which the hops that were found join into an endless path. The energy to make the vacancy, its binding to other defects, and zero-point motion are left out.", "The potential's own values come from structures that the learned potential PET-OMat relaxed and DFT didn't. The potential was trained on PBE, and has no notion of charge.", "The limiting hop is that of DFT's path, and needn't be the one that sets the potential's own barrier.", "Within one search, any second potential only recalculates the energies, with no atom moved, and its figures aren't given here.", "The search follows a limited number of forms and hops, and can miss a lower path.", "Fixed settings of the search for hops, unless a run says otherwise: BFGS relaxes the defect's forms to 0.015 eV/Å or for 150 steps, whichever comes first. A band starts with 5 to 9 images between its ends, and has springs of 1 eV/Å² and the improved tangent. FIRE moves it to 0.3 eV/Å or for 25 steps, and then, with its top image climbing and looser limits for the others, to 0.04 eV/Å or for 80 steps. A band that passes a resting place is split there. A top image that hasn't settled is then moved on its own, by BFGS. A hop is given up if its ends relax to other places, if over 0.12 eV/Å is left on its top image, or if an atom jumps over 2.2 Å between images. In a larger cell BFGS relaxes each form and saddle to 0.01 eV/Å or for 110 steps, with a saddle kept from moving along its band. Any band still running 120 minutes into the search is stopped, and so is any relaxation at 180 minutes.", "Fixed settings of DFT's correction of a hop: it takes up to 10 quasi-Newton steps, which start from the potential's force constants and move no atom over 0.2 Å. They end once the next is predicted to change the energy by under 0.02 eV, or 0.06 after the last that is allowed, and that change is added. A saddle whose first forces reach 0.15 eV/Å (rms) is also tested by a step off it, if any step is left.", "The values leave out spin–orbit coupling.", "The remaining notes are on the crystal's structure and ground state.", "The gap in r²SCAN is typically 20 to 30% too narrow, by our tests."], "caution": "Some of these results are doubtful; see the notes after them.", "structure": {"cell": {"a": 17.168, "b": 4.892, "c": 5.586, "beta": 91.39}, "sites": [["Sn", "4e", 0, 0.2273, 0.25], ["Nb", "8f", 0.1699, 0.2407, 0.6749], ["O", "8f", 0.0729, 0.0804, 0.5929], ["O", "8f", 0.1435, 0.4602, 0.9269], ["O", "8f", 0.2191, 0.0609, 0.3508]], "relaxed_in": "r²SCAN", "starting_structure": "a measured one from the Crystallography Open Database"}, "values": {"barrier_eV": 1.39, "path_crosses_the_crystal": "along c", "hops_calculated_in_DFT": [{"between": "two Sn sites", "length_Å": 3.86, "direction": "along ⟨011⟩", "saddle_above_the_lowest_form_eV": 1.39}, {"between": "two Sn sites", "length_Å": 3.57, "direction": "along ⟨011⟩", "saddle_above_the_lowest_form_eV": 2.29}], "neighbours_of_the_moving_ion": {"at_the_limiting_saddle": "2 O at 2.23 Å, 7 more O at 2.61 to 3.25 Å and 3 Nb at 3.25 to 3.61 Å", "nearest_other_atom_there": "O at 3.58 Å", "nearest_O_there_had_they_not_moved": "2.33 Å", "nearest_O_when_it_is_on_its_lattice_site": "4 at 2.16 to 2.37 Å"}, "by_the_learned_potential_alone": {"barrier_without_size_correction_eV": 1.03, "energies_along_the_limiting_hop_without_size_correction_eV": [0.01, 0.26, 0.65, 1.06, 1.24, 1.01, 0.6, 0.22, 0.0], "limiting_hop_bows_by_Å": 0.1}}, "ground_state": {"method": "r²SCAN", "program": "dft", "energy_above_hull_meV_per_atom": 0, "magnetic_order": "none"}, "notes_on_the_results": {"notes": ["The supercell has 108 atoms and repeats every 11.2 Å, with the crystal's lattice held. The vacancy is made by removing Sn²⁺, against a uniform background charge, so no polaron goes with it. PET-MAD was tried first, but didn't reach the saddle of a hop that might decide the barrier.", "The barrier isn't corrected for the strain between the defect and its periodic copies, which is often worth 0.1 eV. The potential's correction, from a cell of 324 atoms (15.7 Å), wasn't applied, since the potential is too far from r²SCAN here. By a sum over point charges, the charge's interaction with its copies makes the barrier too high by about 0.5 eV divided by the static permittivity, which wasn't calculated.", "On the potential's vacancy and saddle, r²SCAN found forces of 0.16 eV/Å (rms). Relaxing them in r²SCAN moved atoms by up to 0.17 Å. That took 1 step for the vacancy and 3 steps for the saddle.", "No barrier is given for all three directions, since Sn's sites don't join up in all three directions by hops of up to 6.3 Å, the longest that the search follows."]}, "run_times": {"this_property": ["The learned potential PET-MAD, relaxations and nudged elastic bands for a vacancy's hops (107 atoms, at least 18 paths, minima and saddles relaxed again with 323 atoms): 71 min on 16 vCPUs (AMD EPYC).", "The learned potential PET-OMat, relaxations and nudged elastic bands for a vacancy's hops (107 atoms, at least 2 paths, minima and saddles relaxed again with 323 atoms): 7.3 min on 16 vCPUs (AMD EPYC).", "The learned potential PET-OMat, finite-difference Hessian to precondition DFT's steps, 3 runs (107 atoms): 59 to 78 s each on 4 vCPUs, summing to 3.3 min.", "r²SCAN single point, 18 runs (107 atoms, 1 k-point, charged cell): 90 s to 2.0 min each on 4 vCPUs (AMD EPYC), summing to 29 min.", "Together these used 23 vCPU-hours."]}}